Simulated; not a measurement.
{"series": "CNH* → CN* + H* on NiAl(110)", "what_changes": "the layer that covers the face", "about": "These values are gathered from the members' own records, and the series may have further members that aren't given here. A pair of members is compared in the methods that have both. The methods disagree on it if two put it in opposite orders, each by more than any stated margin, and it's otherwise too close to tell if one is within that margin. Signs are counted likewise. A percentage is null where the mean size is within the margin. Agreement between methods doesn't show that they're right.", "quantities": [{"quantity": "the top above the reactants, in eV", "methods_and_checks": ["Plane-wave PAW DFT. rev-vdW-DF2 made the structures and vibrations, from starts that learned potentials proposed, and r²SCAN+rVV10, optB88-vdW and RPBE are single points on those structures. optB88-vdW is close kin to rev-vdW-DF2, so their agreement shows little. RPBE has no dispersion, so it binds large fragments too weakly, to the slab and to each other. A star marks what is adsorbed. Energies are electronic, with no zero-point energy unless they say so. PET-MAD ran with D3 dispersion. A covered cell keeps its whole layer, and no barrier to getting through that is counted. Against 15 barriers of small molecules on Ru, Rh, Ir and NiAl, derived from measurements (three are those of functionals that match molecular beams, one of them RPBE), the mean absolute error was 0.41 eV (46% of the mean size) in rev-vdW-DF2, 0.50 (55%) in r²SCAN+rVV10, 0.35 (39%) in optB88-vdW and 0.16 (18%) in RPBE. On average rev-vdW-DF2 put the 7 from the gas 0.56 eV (77%) too low, the 5 splittings on the surface 0.29 eV (31%) too low and the 3 recombinations 0.28 eV (22%) too high. In rev-vdW-DF2, 29 differences between them of over 0.2 eV (0.87 on average) were 58% off, and 86% had the right sign. So rev-vdW-DF2 missed our pass mark (0.2 eV and 25%, with differences under 50% off and 85% right in sign). RPBE met it. Trends between faces are barely tested. No measured case had a halogen, a precursor or a large ligand, or was on Mo or a silicide. That check is of clean faces. Among spectators only two values were checked, water's binding among O on Ru and CO's barrier to burning among O on Rh (with 0.44 of a layer, against the measured 0.5), and the mean absolute error was 0.18 eV (20% of the mean size) in rev-vdW-DF2, 0.33 (37%) in r²SCAN+rVV10, 0.18 (21%) in optB88-vdW and 0.27 (30%) in RPBE. These are too few for a pass."], "members": [{"member": "none", "rev-vdW-DF2": 0.93, "r²SCAN+rVV10": 0.95, "optB88-vdW": 0.96, "RPBE": 0.91}, {"member": "CN*, 6 in the cell, or 6.4 a nm²", "note": "Its own record lists doubts. ", "rev-vdW-DF2": 1.55, "r²SCAN+rVV10": 1.59, "optB88-vdW": 1.55, "RPBE": 1.62}], "agreement": {"margin": 0.05, "all methods but RPBE": {"on_each_member's_sign": {"agree": 2, "disagree": 0}, "on_each_pair's_order": {"agree": 1, "disagree": 0}}, "all methods": {"on_each_member's_sign": {"agree": 2, "disagree": 0}, "on_each_pair's_order": {"agree": 1, "disagree": 0}}, "r²SCAN+rVV10 against rev-vdW-DF2": {"on_each_member's_sign": {"agree": 2, "disagree": 0}, "on_each_pair's_order": {"agree": 1, "disagree": 0}, "mean_difference": 0.03, "mean_absolute_difference_as_percent_of_the_mean_size": 2.4, "mean_absolute_difference_in_changes_between_members_as_percent_of_their_mean_size": 3.2}, "optB88-vdW against rev-vdW-DF2": {"on_each_member's_sign": {"agree": 2, "disagree": 0}, "on_each_pair's_order": {"agree": 1, "disagree": 0}, "mean_difference": 0.015, "mean_absolute_difference_as_percent_of_the_mean_size": 1.2, "mean_absolute_difference_in_changes_between_members_as_percent_of_their_mean_size": 4.8}, "RPBE against rev-vdW-DF2": {"on_each_member's_sign": {"agree": 2, "disagree": 0}, "on_each_pair's_order": {"agree": 1, "disagree": 0}, "mean_difference": 0.025, "mean_absolute_difference_as_percent_of_the_mean_size": 3.6, "mean_absolute_difference_in_changes_between_members_as_percent_of_their_mean_size": 14.5}}}]}